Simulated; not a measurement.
{"formula": "K2MnCl5", "space_group": "I4mm", "property": "effective masses", "method": {"name": "r²SCAN+U+rVV10 without spin–orbit coupling or phonons, as the bare bands' conductivity masses, averaged over each edge's carriers at 300 K", "program": "The DFT code and BoltzTraP2 26.3.1"}, "notes": ["A carrier's mass is the harmonic mean over directions.", "The distance to the next band is the least at one k-point, among the states within 0.1 eV of the edge.", "A density-of-states mass is that of one band with both spins which would hold as many carriers.", "The moments are held in their order, which a real crystal may have lost at 300 K. Another order, even of nearly the same energy, can halve or double a heavy mass.", "Values are capped at 50 mₑ. A heavier mass is only rough, and the interpolation's noise can make it far too light.", "These masses can depend strongly on the U, and with the same U two codes differed by a quarter in one of our tests. Real carriers in such a crystal may hop as small polarons, which are left out.", "Coordinates of k are in the reciprocal axes of the conventional cell.", "The remaining notes are on the crystal's structure and ground state.", "In our tests on five chlorides and bromides, the gap in r²SCAN with a U was up to 1.5 eV too narrow.", "r²SCAN+U+rVV10 can choose the wrong magnetic order, or give one to a crystal that really has none."], "caution": "Some of these results are doubtful; see the notes after them.", "values": {"electron_mass_mₑ": 3.8, "electron_masses_by_direction_mₑ": {"in the ab plane": 2.6, "along c": "over 50"}, "electron_density_of_states_mass_mₑ": 4.0, "effective_density_of_conduction_states_at_300_K_per_cm3": 2e+20, "conduction_bottom_at": "zone-boundary point k = (0.5, 0.5, 0.5)", "distance_to_the_next_conduction_band_of_its_spin_eV": 4.12, "distance_to_the_conduction_bottom_of_the_other_spin_eV": 2.39, "hole_mass_mₑ": 2.4, "hole_masses_by_direction_mₑ": {"in the ab plane": 3.1, "along c": 1.6}, "hole_density_of_states_mass_mₑ": 1.9, "effective_density_of_valence_states_at_300_K_per_cm3": 6.3e+19, "valence_top_at": "Γ", "distance_to_the_next_valence_band_of_its_spin_eV": 0.42, "distance_to_the_valence_top_of_the_other_spin_eV": 0.59}, "structure": {"cell": {"a": 7.075, "c": 8.922}, "sites": [["K", "4b", 0, 0.5, 0], ["Mn", "2a", 0, 0, 0.2202], ["Cl", "2a", 0, 0, 0.9597], ["Cl", "8c", 0.2273, 0.2273, 0.2575]], "relaxed_in": "r²SCAN+U+rVV10 (U = 1.7 eV on Mn)", "starting_structure": "a calculated one from the Alexandria database"}, "ground_state": {"method": "r²SCAN+U+rVV10", "program": "dft", "energy_above_hull_meV_per_atom": 47, "magnetic_order": "ferromagnetic"}, "notes_on_the_results": {"notes": ["Electrons, whose edge lies at the zone-boundary point k = (0.5, 0.5, 0.5): 2.59 mₑ in the ab plane and 69 along c, with a harmonic mean of 3.81. Their density-of-states mass, that of one band with both spins which would hold as many carriers as all their valleys do, is 3.99 mₑ. At the edge's own wavevector, the next band of its spin lies 5.02 eV higher. Among the states within 0.1 eV of the edge, that vertical distance falls to about 4.12 eV. The other spin's edge lies about 2.39 eV higher.", "The gap of these bands, 0.84 eV, is well under HSE06's, 1.84, but HSE06 can overstate the gaps of such compounds, so either may be the nearer."], "on_the_method": {"known_error": "We have no test on magnets or on bands as narrow as its electrons', whose masses depend strongly on the functional and the U, and whose real carriers often hop as small polarons."}}, "run_times": {"this_property": ["r²SCAN+U+rVV10 single point with band energies, 5 runs (8 atoms, 256 k-points, spin-polarised): from 15 s (bands at 30 k-points) to 59 s (bands at 320 k-points) on 16 vCPUs (Intel Xeon), summing to 3.1 min.", "BoltzTraP2, band interpolation and Boltzmann transport (8 atoms, 2 bands, 403 irreducible k-points): 3 s on 4 vCPUs (AMD EPYC).", "Together these used 49 vCPU-minutes."]}}